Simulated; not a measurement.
{"formula": "LaSc2Fe9", "space_group": "R-3m", "property": "electric field gradients and quadrupole couplings", "method": {"name": "r²SCAN", "program": "dft", "known_error": "In our tests on 74 crystals, none a known magnet or with a U, 83 quadrupole couplings lay typically 10% from the measured ones, but small ones can be far off, and in four salts with nearly degenerate d orbitals Fe's Mössbauer splittings were mostly 1.6 to 3 times too large."}, "notes": ["The gradients are for atoms at rest. Vzz is the tensor's principal value of largest size. A coupling is the size of eQVzz/h, for the isotope's tabulated quadrupole moment Q (Stone, IAEA, INDC(NDS)-0833, 2021). A site's number counts its element's sites in the structure's order.", "At La, Fe1, Fe2 and Fe3, a coarser mesh of k-points may change the gradient by up to a quarter, or by 0.04 × 10²¹ V/m² where it is small.", "The gradients are those of the magnetic state, whose order, uneven filling of the orbitals or slight distortion can give a site a gradient or an asymmetry that the structure's symmetry forbids. Where it makes a site's atoms differ, the largest is given. An NQR line leaves out the hyperfine field of that order, which would split it.", "The remaining notes are on the crystal's structure and ground state.", "r²SCAN puts the magnetic metals Cr, Fe and Co too low in energy beside many of their compounds, so one that has been made can seem unstable, most of all where that element is among its competing phases.", "r²SCAN can give a metal moments that are too large, or that the real one lacks, and can choose the wrong order."], "values": {"sites": {"La": {"Vzz_1e21_V_per_m2": -10.4, "asymmetry": 0.0, "isotope": "139La", "quadrupole_coupling_size_MHz": 51.8, "highest_NQR_line_MHz": 11.1}, "Sc": {"Vzz_1e21_V_per_m2": 0.43, "asymmetry": 0.0, "Vzz_axis": "along c", "isotope": "45Sc", "quadrupole_coupling_size_MHz": 2.29, "highest_NQR_line_MHz": 0.49}, "Fe1": {"Vzz_1e21_V_per_m2": -4.94, "asymmetry": 0.0}, "Fe2": {"Vzz_1e21_V_per_m2": -10.7, "asymmetry": 0.0}, "Fe3": {"Vzz_1e21_V_per_m2": -6.02, "asymmetry": 0.6}}}, "structure": {"cell": {"a": 5.061, "c": 24.374}, "sites": [["La", "3a", 0, 0, 0], ["Sc", "6c", 0, 0, 0.1442], ["Fe", "3b", 0, 0, 0.5], ["Fe", "6c", 0, 0, 0.333], ["Fe", "18h", 0.1665, 0.8335, 0.2477]], "relaxed_in": "r²SCAN", "starting_structure": "a guess, made by putting other elements into a known structure and scaling its cell"}, "ground_state": {"method": "r²SCAN", "program": "dft", "energy_above_hull_meV_per_atom": 69, "magnetic_order": "ferrimagnetic"}, "run_times": {"this_property": ["r²SCAN single point with electric field gradients, 2 runs (12 atoms, spin-polarised): 24 s (500 k-points) and 49 s (1,323 k-points) on 16 vCPUs (AMD EPYC)."]}}